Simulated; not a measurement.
{"formula": "MgCoP4O12", "space_group": "C2/c", "property": "phonon spectrum", "method": {"name": "harmonic phonons by finite displacements in r²SCAN+U", "program": "The DFT code for the forces and phonopy 4.13 for the interpolation, with our own scripts for the force constants and sums", "known_error": "In our tests of r²SCAN on magnetic insulators, mostly with a U, the highest optical frequency at Γ, without any longitudinal shift, was typically 1% from the measured one and at worst 35% (17 crystals), and the entropy, which lacks the spins' part, up to 22% too low (4)."}, "notes": ["The force constants are from frozen waves at 6 distinct wavevectors, on a superlattice that is at least 14 Å across.", "The LO–TO splitting is from Born charges and ε∞ found by perturbation theory with PBEsol+U, on the crystal as relaxed in PBEsol+U, with a U of 3.32 eV on Co, so the longitudinal modes and the highest frequency are less sure than the rest.", "The optical frequencies at Γ are without the shift of the longitudinal modes.", "The sums over the modes are given whether or not the crystal survives to each temperature, and leave out anharmonicity, thermal expansion and the spins' part.", "An instability between the calculated wavevectors could be missed, as could a weak one to a uniform strain.", "The Debye temperature is that of a Debye spectrum with the same mean frequency, and can lie far from the usual one, which rests on the sound waves.", "The dispersion's lines are in the reciprocal axes of the conventional cell, and run from Γ up to the wave that doubles the primitive cell. A point with * is interpolated, which is least sure for the lowest branches, and can make a real mode imaginary. At ζ = 0 the longitudinal modes have their shift for that direction. Only the lowest and the highest modes are listed, and … stands for the rest.", "Wavevectors q are in the reciprocal axes of the conventional cell.", "The remaining notes are on the crystal's structure and ground state.", "In our tests on oxides, the gap in r²SCAN with a U missed measured ones by 0.5 eV on average, and was about as often too wide as too narrow.", "r²SCAN+U can choose the wrong magnetic order, or give one to a crystal that really has none."], "values": {"has_imaginary_modes": false, "highest_frequency_cm-1": 1379, "optical_frequencies_at_gamma_cm-1": [81, 93, 99, 100, 100, 108, 132, 139, 145, 149, 161, 168, 170, 185, 188, 191, 200, 201, 206, 209, 214, 216, 219, 227, 235, 242, 246, 251, 252, 285, 291, 291, 294, 300, 304, 309, 318, 323, 330, 333, 333, 345, 346, 348, 359, 376, 383, 384, 392, 405, 413, 414, 414, 437, 448, 451, 452, 457, 466, 496, 500, 502, 515, 532, 541, 548, 565, 567, 572, 576, 587, 590, 600, 659, 676, 703, 705, 734, 735, 786, 812, 914, 914, 1000, 1013, 1020, 1033, 1040, 1048, 1066, 1077, 1091, 1105, 1115, 1115, 1139, 1158, 1264, 1273, 1276, 1296, 1301, 1326, 1334, 1338], "highest_longitudinal_frequency_at_gamma_cm-1": 1372, "frequencies_at_zone_boundary_cm-1": {"q = (1, 0, 0)": [62, 85, 92, 102, 103, 106, 108, 111, 120, 124, 138, 142, 144, 151, 169, 176, 182, 182, 185, 191, 200, 200, 206, 209, 210, 216, 234, 237, 241, 244, 264, 265, 281, 282, 284, 284, 292, 298, 309, 323, 325, 336, 337, 344, 346, 350, 356, 364, 372, 383, 398, 402, 403, 405, 407, 413, 443, 443, 445, 456, 458, 458, 489, 495, 510, 520, 535, 550, 553, 560, 566, 571, 582, 588, 590, 601, 664, 679, 700, 711, 734, 757, 780, 804, 914, 914, 991, 1014, 1035, 1037, 1062, 1068, 1075, 1107, 1107, 1111, 1118, 1123, 1124, 1153, 1260, 1272, 1279, 1292, 1305, 1309, 1334, 1379], "q = (0, 0, 1/2)": [66, 66, 78, 78, 85, 85, 107, 107, 112, 112, 130, 130, 157, 157, 159, 159, 180, 180, 195, 195, 208, 208, 215, 215, 217, 217, 234, 234, 246, 246, 261, 261, 280, 280, 295, 295, 300, 300, 316, 316, 327, 327, 335, 335, 352, 352, 355, 355, 371, 371, 401, 401, 408, 408, 412, 412, 443, 443, 450, 450, 463, 463, 505, 505, 521, 521, 529, 529, 569, 569, 569, 569, 582, 582, 596, 596, 668, 668, 710, 710, 734, 734, 799, 799, 914, 914, 1018, 1018, 1031, 1031, 1051, 1051, 1074, 1074, 1101, 1101, 1115, 1115, 1150, 1150, 1268, 1268, 1295, 1295, 1325, 1325, 1348, 1348], "q = (1/2, 1/2, 1/2)": [66, 81, 81, 94, 96, 97, 99, 103, 118, 119, 126, 146, 157, 159, 163, 170, 178, 188, 191, 193, 196, 202, 204, 214, 216, 218, 232, 232, 235, 250, 251, 262, 273, 282, 290, 296, 304, 305, 308, 310, 326, 337, 340, 346, 348, 349, 353, 368, 376, 386, 392, 395, 398, 404, 407, 410, 439, 439, 453, 456, 457, 462, 505, 510, 513, 520, 526, 534, 559, 568, 572, 575, 582, 587, 596, 596, 664, 665, 705, 707, 733, 746, 794, 801, 914, 914, 1005, 1010, 1033, 1042, 1053, 1069, 1076, 1080, 1096, 1101, 1118, 1126, 1138, 1150, 1275, 1277, 1281, 1302, 1307, 1313, 1333, 1371], "q = (1/2, 1/2, 0)": [75, 80, 82, 94, 100, 100, 102, 108, 112, 120, 137, 140, 144, 144, 161, 165, 170, 185, 189, 197, 201, 202, 207, 216, 218, 223, 227, 235, 240, 251, 263, 265, 272, 281, 285, 290, 291, 302, 307, 312, 323, 335, 341, 342, 349, 350, 355, 373, 379, 381, 392, 402, 405, 405, 410, 420, 435, 445, 446, 454, 455, 466, 496, 504, 514, 519, 530, 530, 568, 569, 573, 575, 581, 590, 594, 596, 659, 671, 700, 708, 730, 749, 797, 803, 914, 914, 999, 1003, 1034, 1043, 1064, 1070, 1073, 1080, 1096, 1108, 1119, 1133, 1141, 1151, 1269, 1271, 1282, 1296, 1311, 1315, 1328, 1369], "q = (1, 0, 1/2)": [79, 79, 82, 82, 105, 105, 121, 121, 126, 126, 151, 151, 152, 152, 158, 158, 175, 175, 187, 187, 197, 197, 205, 205, 222, 222, 229, 229, 246, 246, 265, 265, 280, 280, 291, 291, 299, 299, 305, 305, 336, 336, 340, 340, 349, 349, 354, 354, 377, 377, 395, 395, 407, 407, 409, 409, 441, 441, 453, 453, 457, 457, 504, 504, 524, 524, 529, 529, 556, 556, 567, 567, 586, 586, 596, 596, 668, 668, 707, 707, 741, 741, 796, 796, 914, 914, 1012, 1012, 1025, 1025, 1072, 1072, 1084, 1084, 1105, 1105, 1118, 1118, 1139, 1139, 1267, 1267, 1285, 1285, 1317, 1317, 1353, 1353]}, "dispersion_cm-1": {"(ζ, 0, 0)": {"ζ = 0": [0, 0, 0, 81, 93, 100, 100, 100, 108, 132, 139, 145, 149, 162, 168, 170, 185, "…", 1296, 1305, 1326, 1333, 1338], "ζ = 1/2*": [46, 58, 79, 85, 90, 100, 104, 113, 115, 118, 127, 147, 153, 158, 168, "…", 1298, 1305, 1309, 1330, 1367], "ζ = 1": [62, 85, 92, 102, 103, 106, 108, 111, 120, 124, 138, 142, 144, 151, 169, "…", 1292, 1305, 1309, 1334, 1379]}, "(0, ζ, 0)": {"ζ = 0": [0, 0, 0, 81, 93, 99, 100, 100, 108, 132, 139, 146, 149, 161, 168, 170, 185, "…", 1296, 1301, 1326, 1333, 1372], "ζ = 1/2*": [74, 79, 87, 96, 97, 99, 108, 110, 115, 125, 133, 140, 148, 150, 162, "…", 1293, 1297, 1326, 1328, 1374], "ζ = 1": [62, 85, 92, 102, 103, 106, 108, 111, 120, 124, 138, 142, 144, 151, 169, "…", 1292, 1305, 1309, 1334, 1379]}, "(0, 0, ζ)": {"ζ = 0": [0, 0, 0, 81, 93, 99, 100, 100, 108, 132, 139, 145, 149, 164, 168, 170, 185, "…", 1296, 1326, 1333, 1338, 1347], "ζ = 1/4*": [34, 44, 54, 85, 86, 97, 98, 104, 111, 121, 135, 142, 150, 158, 166, "…", 1296, 1325, 1328, 1344, 1348], "ζ = 1/2": [66, 66, 78, 78, 85, 85, 107, 107, 112, 112, 130, 130, 157, 157, 159, 159, 180, 180, 195, 195, 208, 208, 215, 215, 217, 217, 234, 234, 246, 246, "…", 1150, 1150, 1268, 1268, 1295, 1295, 1325, 1325, 1348, 1348]}}, "density_of_states": {"bin_width_cm-1": 100, "percent_of_modes": [5, 14, 15, 14, 10, 12, 2, 5, 1, 2, 8, 5, 4, 4]}, "mean_frequency_cm-1": 530, "mean_frequency_by_element_cm-1": {"Mg": 312, "Co": 211, "P": 645, "O": 537}, "debye_temperature_of_the_mean_frequency_K": 1017, "widest_gap_cm-1": 102, "branch_groups": [{"branches": 56, "range_cm-1": [0, 423], "kinetic_energy_percent": {"O": 66, "P": 14, "Co": 10}}, {"branches": 6, "range_cm-1": [435, 467], "kinetic_energy_percent": {"O": 67, "P": 29}}, {"branches": 14, "range_cm-1": [489, 601], "kinetic_energy_percent": {"O": 75, "P": 23}}, {"branches": 2, "range_cm-1": [658, 679], "kinetic_energy_percent": {"O": 51, "P": 48}}, {"branches": 2, "range_cm-1": [700, 713], "kinetic_energy_percent": {"P": 63, "O": 37}}, {"branches": 2, "range_cm-1": [730, 757], "kinetic_energy_percent": {"O": 50, "P": 50}}, {"branches": 2, "range_cm-1": [780, 812], "kinetic_energy_percent": {"P": 71, "O": 29}}, {"branches": 2, "range_cm-1": [913, 915], "kinetic_energy_percent": {"O": 87, "P": 13}}, {"branches": 14, "range_cm-1": [991, 1158], "kinetic_energy_percent": {"O": 77, "P": 23}}, {"branches": 8, "range_cm-1": [1260, 1379], "kinetic_energy_percent": {"O": 60, "P": 40}}], "zero_point_energy_meV_per_atom": 98.6, "vibrational_free_energy_meV_per_atom": {"50 K": 99, "100 K": 97, "200 K": 91, "298 K": 78, "600 K": 10, "1000 K": -131}, "vibrational_entropy_J_per_K_mol_atoms": {"50 K": 0.8, "100 K": 3.4, "200 K": 9.5, "298 K": 15.0, "600 K": 28.0, "1000 K": 39.4}, "isochoric_heat_capacity_J_per_K_mol_atoms": {"50 K": 2.0, "100 K": 5.9, "200 K": 11.9, "298 K": 15.6, "600 K": 21.1, "1000 K": 23.3}, "isochoric_specific_heat_at_298_K_J_per_g_K": 0.705, "mean_on_site_force_constant_N_per_m": {"Mg": 156, "Co": 186, "P": 1044, "O": 401}, "rms_displacement_along_one_axis_at_298_K_Å": {"Mg": 0.08, "Co": 0.076, "P": 0.073, "O": 0.099}, "rms_displacement_along_one_axis_at_0_K_Å": {"Mg": 0.051, "Co": 0.041, "P": 0.04, "O": 0.059}, "rms_displacement_by_axis_at_298_K_Å": {"Mg": {"a": 0.082, "b": 0.076, "c": 0.083}, "Co": {"a": 0.077, "b": 0.078, "c": 0.073}, "P": {"a": 0.074, "b": 0.07, "c": 0.077}, "O": {"a": 0.097, "b": 0.101, "c": 0.099}}}, "structure": {"cell": {"a": 11.768, "b": 8.267, "c": 10.023, "beta": 119.01}, "sites": [["Mg", "4e", 0, 0.552, 0.25], ["Co", "4c", 0.25, 0.25, 0], ["P", "8f", 0.0093, 0.2389, 0.4778], ["P", "8f", 0.1972, 0.0097, 0.6958], ["O", "8f", 0.0292, 0.3803, 0.4033], ["O", "8f", 0.0465, 0.2608, 0.9158], ["O", "8f", 0.0766, 0.108, 0.1495], ["O", "8f", 0.1447, 0.146, 0.5664], ["O", "8f", 0.1995, 0.421, 0.8225], ["O", "8f", 0.2326, 0.0777, 0.8466]], "relaxed_in": "r²SCAN+U (U = 2.3 eV on Co)", "starting_structure": "a calculated one from the Materials Project"}, "ground_state": {"method": "r²SCAN+U", "program": "dft", "energy_above_hull_meV_per_atom": 0, "magnetic_order": "antiferromagnetic"}, "notes_on_the_results": {"notes": ["The zone's boundary is listed only where a wave doubles the cell. The softest mode there has 80% of its kinetic energy on O and 13% on Co. O moves furthest.", "The forces are those of its calculated antiferromagnetic order at 0 K."]}, "run_times": {"this_property": ["r²SCAN+U single point, 254 runs (spin-polarised): from 24 s (36 atoms, 32 k-points) to 92 s (72 atoms, 16 k-points) on 16 vCPUs (AMD EPYC), summing to 4.3 h.", "PBEsol+U single point, 3 runs (36 atoms, spin-polarised): from 12 s (30 k-points) to 39 s (100 k-points) on 16 vCPUs (AMD EPYC), summing to 67 s.", "PBEsol+U search for the lowest filling of the orbitals (36 atoms, 9 k-points, spin-polarised, light settings): 87 s on 4 vCPUs (AMD EPYC).", "PBEsol+U relaxation (36 atoms, 30 k-points, spin-polarised, 6 steps): 32 s on 16 vCPUs (AMD EPYC).", "PBEsol+U single point with band energies, 2 runs (36 atoms, 100 k-points, spin-polarised): 48 s (bands at 71 k-points) and 54 s (bands at 48 k-points) on 16 vCPUs (AMD EPYC).", "PBEsol+U DFPT permittivity and Born charges with their ground state (36 atoms, 30 k-points, further k-points of its own for the field's response, spin-polarised): 4.9 min on 16 vCPUs (AMD EPYC).", "phonopy, phonon spectrum and thermal properties from given force constants (36 atoms): 54 s on 4 vCPUs (Intel Xeon).", "phonopy, phonon density of states from given force constants (36 atoms): 19 s on 4 vCPUs (Intel Xeon).", "phonopy, phonon dispersion from given force constants (36 atoms): 2 s on 4 vCPUs (Intel Xeon).", "Together these used 72 vCPU-hours."]}}